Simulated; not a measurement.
{"material": "amorphous SiO₂/largely crystalline HfO₂ with an oxide layer of 50% Eu and 50% Rb", "family": "dipole layers between amorphous silica and largely crystalline hafnia", "design": {"dopant": "Eu", "codopant": "Rb", "share": 50}, "added_cations_1e14_per_cm2": {"Eu": 3.63, "Rb": 3.63}, "method": "Learned potentials made this structure. NEP89 quenched the two films, and PET-MAD relaxed them, and then, with every mass set to 25 u, melted the middle of the stack at 5000 K, held it at 3200 K for 4.5 ps, cooled it to 1400 K in 9 ps and then to 100 K, and relaxed it. r²SCAN in VASP at 420 eV (PAW, Γ point, dipole correction) then relaxed it for up to 12 steps, towards 0.12 eV/Å. Atoms tagged 0 stayed where the potentials put them, and those tagged 2 moved as one body. A threshold shift is the vacuum step of a blank, which is the same stack with a layer of HfO₂, less this stack's. The learned potential is poor for open 4f shells, so it melted Y in place of Eu, and only the DFT relaxation tells the two apart. There Eu is trivalent, with its 4f electrons held in the core, so their levels are left out of the gap. Our DFT code has no PAW file of Eu, Gd or Yb with 4f in the core, so VASP calculated these cells. The undoped ones are our DFT code's.", "check_against_measurements": "This method missed its check: for six elements, differences between mean shifts were 0.32 V off, where 0.25 was allowed and predicting no change gives 0.44. That supports a large change's direction, and not its size. The other quantities are unchecked. No measured shift was compared for Eu. No measured shift was compared for Rb.", "limits": "There is no silicon channel, gate metal or fixed charge, and the layer was put at the interface by hand. The potentials have no explicit long-range electrostatics. PET-MAD's energies favour large dipoles more than r²SCAN's do, so it probably exaggerates differences between layers. The slab's free faces can set its gap. The melt's height is fixed by an assumed volume for each oxide, which the added thickness mostly repeats.", "note": "This is one small glass. Its step scatters from glass to glass by 0.6 to 1.2 V, depending on the layer, so only the mean of many is a prediction. A state's shares are of its weight inside VASP's PAW spheres, and another division would give other shares.", "zero_of_the_shifts": "The blank only adds HfO₂ to HfO₂, which should shift nothing, yet its vacuum step lies 0.26 ± 0.05 V from that of the stack with no layer, for an unknown cause. So the zero of these shifts is unsure by about that much, and those from the blank were mostly more negative than the measured ones.", "threshold_shift_of_all_cells_V": {"mean": -1.35, "standard_error": 0.097, "cells": 124, "mean_from_the_stack_with_no_layer": -1.085}, "r2SCAN": {"vacuum_step_hafnia_less_silica_eV": -1.282, "slab_gap_eV": 3.345, "highest_filled_state_shares": {"O": 0.97, "Si": 0.01, "Hf": 0.0, "Rb": 0.01, "Eu": 0.0}, "lowest_empty_state_shares": {"O": 0.13, "Si": 0.01, "Hf": 0.7, "Rb": 0.02, "Eu": 0.14}, "threshold_shift_V": -0.721, "largest_force_left_eV_per_angstrom": 0.082, "dopants": {"Eu": {"effective_coordination_number": 5.84, "oxygen_bond_angstrom": 2.366, "share_of_its_oxygens_on_Si": 0.44, "share_of_its_oxygens_on_Hf": 0.72}, "Rb": {"effective_coordination_number": 6.75, "oxygen_bond_angstrom": 2.987, "share_of_its_oxygens_on_Si": 0.66, "share_of_its_oxygens_on_Hf": 0.55}}, "Si_O_Si_bridges": 40, "oxygens_on_one_Si": 16, "O_O_bonds": 0}, "structure_from_the_learned_potentials": {"cell_angstrom": [10.5, 10.5, 30.0], "elements": "O O Si O Si Si Si O O O O Si O O O O O O O Si O Si O Si O Si Si O O Si O Si O O O O O Si O O Si O Si Si O O Si O O O O Si Si O O O Si O Si O O O O O O O O Si O Si Si O Hf O O Hf O Hf O O Hf O Hf O O O O O Hf Hf O O Hf O O O O Hf O O Hf O O O O O O O Hf Hf O O O O Hf O Hf O Hf Hf O O Hf Hf Hf O O Hf O O Hf O Hf O O O O Hf O Hf O O O O Rb Rb O Eu Eu Rb O Eu O Rb O Eu O O O O", "tags": "0111000110110110100101010110110110111100010001011111101100011000100111012211111112222121122112112121121111221221212222211222112122222111221121211111111111111111", "positions_angstrom": [[1.367, 3.552, 9.208], [3.601, 6.78, 15.72], [6.726, 5.128, 9.766], [3.506, 5.372, 11.506], [2.68, 0.043, 7.413], [1.785, 3.06, 7.712], [7.221, 2.867, 6.097], [4.706, 0.33, 12.741], [0.595, 9.274, 11.992], [1.906, 1.447, 7.645], [6.746, 9.518, 11.663], [3.752, 10.498, 13.978], [5.672, 4.278, 8.8], [7.305, 9.14, 18.923], [8.577, 7.894, 10.796], [3.459, 10.0, 8.759], [6.531, 1.649, 11.425], [0.466, 3.497, 6.786], [2.461, 7.602, 8.738], [1.265, 2.951, 17.785], [6.526, 1.433, 5.695], [1.246, 9.187, 13.44], [8.234, 2.994, 7.449], [8.008, 9.331, 10.571], [9.153, 5.465, 6.719], [4.512, 6.646, 11.519], [7.742, 1.856, 14.469], [6.089, 9.77, 6.929], [9.112, 0.034, 10.86], [6.283, 0.367, 12.37], [8.081, 5.749, 9.037], [0.203, 10.271, 10.737], [0.492, 3.609, 11.706], [5.876, 3.805, 6.31], [2.223, 10.475, 13.506], [2.998, 2.819, 11.196], [5.865, 6.202, 10.708], [1.383, 2.79, 10.726], [10.291, 7.312, 8.032], [7.688, 7.738, 7.507], [4.943, 3.433, 7.62], [7.779, 3.018, 13.286], [8.811, 6.591, 7.84], [9.366, 3.856, 6.567], [3.839, 0.305, 6.265], [3.857, 7.997, 10.853], [5.399, 0.698, 6.662], [4.66, 7.005, 13.14], [2.176, 2.417, 19.089], [5.282, 3.638, 12.547], [4.12, 9.068, 14.688], [3.607, 7.543, 14.307], [6.757, 3.139, 12.009], [5.242, 8.067, 8.719], [7.344, 4.116, 10.885], [3.076, 3.836, 13.72], [3.756, 8.474, 9.291], [8.5, 3.417, 5.177], [6.584, 8.789, 8.097], [7.129, 0.509, 13.755], [2.116, 7.802, 13.644], [1.533, 9.385, 7.116], [3.312, 3.668, 7.41], [7.314, 9.8, 9.146], [9.181, 1.445, 15.098], [0.505, 9.265, 9.509], [5.182, 1.82, 7.852], [7.413, 8.656, 17.338], [6.609, 2.359, 15.523], [3.641, 3.889, 12.223], [1.046, 8.33, 8.295], [1.016, 1.161, 10.613], [8.446, 9.735, 23.289], [4.948, 0.67, 24.816], [1.817, 7.242, 20.403], [10.203, 0.021, 16.13], [10.183, 1.561, 20.094], [4.037, 3.388, 18.334], [5.884, 8.797, 16.823], [1.423, 9.661, 17.323], [10.295, 3.533, 20.501], [10.193, 5.603, 23.007], [1.441, 4.484, 23.292], [3.196, 0.347, 23.004], [3.194, 5.594, 22.998], [8.591, 9.625, 16.756], [10.196, 0.352, 22.996], [8.578, 4.264, 21.188], [9.242, 5.673, 17.404], [6.695, 7.07, 24.389], [1.443, 0.669, 24.817], [10.265, 6.821, 18.892], [1.308, 0.345, 19.178], [1.441, 3.111, 24.767], [2.449, 3.452, 16.79], [0.198, 3.992, 18.449], [4.94, 3.112, 24.771], [7.114, 3.201, 17.414], [3.193, 3.068, 22.811], [5.218, 4.375, 16.884], [6.821, 4.875, 20.298], [8.442, 5.923, 24.823], [4.695, 1.746, 17.521], [1.437, 4.485, 21.141], [1.479, 9.73, 20.992], [8.466, 4.199, 16.299], [10.194, 8.326, 22.81], [6.694, 8.324, 22.806], [6.643, 8.141, 20.69], [10.195, 7.073, 24.395], [4.945, 5.921, 24.812], [8.053, 4.554, 18.734], [10.196, 3.076, 22.809], [8.413, 7.147, 20.905], [3.196, 7.068, 24.385], [3.195, 8.32, 22.802], [10.196, 1.819, 24.39], [6.696, 0.351, 22.999], [6.696, 1.817, 24.394], [3.197, 5.697, 20.73], [0.521, 1.558, 17.336], [8.446, 0.669, 24.817], [1.445, 9.734, 23.288], [3.195, 1.817, 24.395], [8.594, 0.26, 19.54], [4.875, 4.575, 21.18], [8.444, 8.364, 24.762], [3.339, 8.781, 20.456], [4.944, 8.362, 24.76], [8.447, 3.111, 24.764], [4.944, 4.48, 23.292], [6.696, 5.599, 23.0], [8.445, 4.486, 23.294], [4.524, 7.173, 20.899], [3.251, 10.488, 19.245], [8.183, 9.786, 21.196], [1.447, 8.363, 24.761], [4.946, 9.734, 23.288], [5.116, 9.583, 21.131], [10.223, 7.931, 20.559], [1.447, 5.922, 24.818], [7.809, 1.585, 18.332], [6.69, 3.072, 22.813], [10.122, 9.538, 19.213], [0.283, 6.171, 10.876], [4.843, 1.698, 20.99], [0.155, 9.34, 14.624], [4.367, 3.069, 15.252], [1.609, 7.245, 17.669], [0.273, 3.936, 14.328], [3.652, 8.126, 18.396], [4.073, 10.148, 17.164], [3.847, 0.975, 15.231], [7.803, 7.599, 13.53], [3.376, 5.355, 18.757], [5.052, 6.635, 17.48], [5.883, 3.46, 19.203], [0.32, 6.196, 16.362], [6.318, 6.554, 19.368], [7.785, 7.101, 17.03]]}, "structure_after_r2SCAN": {"cell_angstrom": [10.5, 10.5, 30.0], "elements": "O O Si O Si Si Si O O O O Si O O O O O O O Si O Si O Si O Si Si O O Si O Si O O O O O Si O O Si O Si Si O O Si O O O O Si Si O O O Si O Si O O O O O O O O Si O Si Si O Hf O O Hf O Hf O O Hf O Hf O O O O O Hf Hf O O Hf O O O O Hf O O Hf O O O O O O O Hf Hf O O O O Hf O Hf O Hf Hf O O Hf Hf Hf O O Hf O O Hf O Hf O O O O Hf O Hf O O O O Rb Rb O Eu Eu Rb O Eu O Rb O Eu O O O O", "tags": "0111000110110110100101010110110110111100010001011111101100011000100111012211111112222121122112112121121111221221212222211222112122222111221121211111111111111111", "positions_angstrom": [[1.367, 3.552, 9.208], [3.652, 7.113, 15.745], [6.711, 5.173, 9.748], [3.544, 5.42, 11.421], [2.68, 0.043, 7.413], [1.785, 3.06, 7.712], [7.221, 2.867, 6.097], [4.888, 0.533, 12.665], [0.543, 9.366, 12.02], [1.906, 1.447, 7.645], [6.885, 9.592, 11.729], [3.866, 10.702, 13.839], [5.672, 4.278, 8.8], [7.457, 9.638, 18.872], [8.64, 7.934, 10.758], [3.459, 10.0, 8.759], [6.741, 1.737, 11.39], [0.466, 3.497, 6.786], [2.461, 7.602, 8.738], [1.314, 3.444, 17.739], [6.526, 1.433, 5.695], [1.352, 9.399, 13.392], [8.234, 2.994, 7.449], [8.053, 9.367, 10.552], [9.153, 5.465, 6.719], [4.534, 6.705, 11.511], [7.906, 2.07, 14.456], [6.089, 9.77, 6.929], [9.133, 0.098, 10.787], [6.472, 0.489, 12.371], [8.081, 5.749, 9.037], [0.216, 10.311, 10.706], [0.543, 3.609, 11.726], [5.876, 3.805, 6.31], [2.382, 10.635, 13.24], [3.04, 2.846, 11.149], [5.867, 6.264, 10.674], [1.415, 2.795, 10.721], [10.291, 7.312, 8.032], [7.688, 7.738, 7.507], [4.943, 3.433, 7.62], [7.84, 3.212, 13.263], [8.811, 6.591, 7.84], [9.366, 3.856, 6.567], [3.839, 0.305, 6.265], [3.867, 8.059, 10.863], [5.399, 0.698, 6.662], [4.652, 7.048, 13.133], [2.273, 2.93, 19.016], [5.307, 3.657, 12.514], [4.237, 9.272, 14.536], [3.668, 7.748, 14.27], [6.827, 3.23, 11.987], [5.242, 8.067, 8.719], [7.37, 4.214, 10.869], [3.085, 3.989, 13.637], [3.756, 8.474, 9.291], [8.5, 3.417, 5.177], [6.584, 8.789, 8.097], [7.299, 0.692, 13.771], [2.171, 7.993, 13.622], [1.533, 9.385, 7.116], [3.312, 3.668, 7.41], [7.314, 9.8, 9.146], [9.389, 1.757, 15.02], [0.505, 9.265, 9.509], [5.182, 1.82, 7.852], [7.586, 9.153, 17.297], [6.822, 2.594, 15.547], [3.661, 3.949, 12.15], [1.046, 8.33, 8.295], [1.064, 1.174, 10.578], [8.6, 10.342, 23.2], [5.102, 1.277, 24.727], [1.998, 7.778, 20.307], [10.438, 0.414, 16.119], [10.322, 2.087, 20.036], [4.095, 3.918, 18.148], [6.083, 9.304, 16.717], [1.621, 10.173, 17.28], [10.447, 4.037, 20.509], [10.348, 6.21, 22.918], [1.596, 5.091, 23.204], [3.35, 0.954, 22.915], [3.348, 6.201, 22.909], [8.8, 10.084, 16.743], [10.35, 0.959, 22.907], [8.734, 4.832, 21.096], [9.368, 6.117, 17.395], [6.85, 7.677, 24.3], [1.598, 1.276, 24.728], [10.393, 7.273, 18.875], [1.453, 0.859, 19.137], [1.595, 3.718, 24.678], [2.447, 3.986, 16.716], [0.259, 4.489, 18.425], [5.095, 3.719, 24.682], [7.208, 3.681, 17.329], [3.348, 3.675, 22.722], [5.347, 4.802, 16.717], [6.921, 5.31, 20.232], [8.597, 6.53, 24.734], [4.692, 2.263, 17.329], [1.578, 5.058, 21.069], [1.625, 10.26, 20.941], [8.568, 4.677, 16.241], [10.348, 8.932, 22.721], [6.849, 8.931, 22.717], [6.808, 8.681, 20.646], [10.35, 7.68, 24.306], [5.099, 6.528, 24.723], [8.087, 5.027, 18.648], [10.35, 3.683, 22.72], [8.604, 7.812, 20.886], [3.35, 7.674, 24.297], [3.349, 8.927, 22.713], [10.351, 2.426, 24.302], [6.851, 0.958, 22.91], [6.85, 2.424, 24.305], [3.355, 6.23, 20.664], [0.587, 2.033, 17.307], [8.6, 1.276, 24.728], [1.599, 10.341, 23.199], [3.35, 2.424, 24.306], [8.742, 0.786, 19.463], [5.007, 5.117, 21.116], [8.599, 8.971, 24.673], [3.504, 9.317, 20.407], [5.098, 8.969, 24.671], [8.601, 3.718, 24.676], [5.099, 5.086, 23.203], [6.85, 6.206, 22.912], [8.6, 5.093, 23.205], [4.659, 7.708, 20.844], [3.384, 11.014, 19.21], [8.289, 10.441, 21.127], [1.601, 8.97, 24.672], [5.1, 10.34, 23.199], [5.268, 10.128, 21.059], [10.419, 8.463, 20.481], [1.601, 6.529, 24.729], [7.858, 2.112, 18.349], [6.844, 3.679, 22.724], [10.284, 10.048, 19.161], [0.272, 6.137, 10.818], [4.971, 2.243, 20.883], [0.374, 9.693, 14.646], [4.567, 3.34, 15.1], [1.841, 7.546, 17.64], [0.367, 4.293, 14.317], [3.886, 8.623, 18.376], [4.17, 10.577, 17.088], [3.894, 1.226, 15.062], [8.361, 8.099, 13.692], [3.492, 5.873, 18.679], [5.311, 7.115, 17.415], [5.893, 3.988, 19.078], [0.386, 6.644, 16.295], [6.502, 7.036, 19.414], [7.916, 7.574, 17.035]]}, "run_times": ["melt and quench of 2 cells with the learned potential PET-MAD, 64 runs (160 atoms): 1,997 to 6,272 s each on 4 vCPUs (AMD EPYC, Intel Xeon).", "r²SCAN relaxation in VASP, 124 runs (160 atoms): 859 to 5,820 s each on 16 vCPUs (AMD EPYC, Intel Xeon).", "HSE06 single point in VASP, 4 runs (160 atoms): 1,174 to 1,704 s each on 16 vCPUs (AMD EPYC).", "r²SCAN relaxation in VASP, with no result as it passed its time limit: 24,004 s on 16 vCPUs (AMD EPYC)."]}